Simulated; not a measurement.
{"formula": "Ca10Ge16B6O51", "space_group": "Pba2", "property": "relaxed structure and ground state", "method": {"name": "rev-vdW-DF2", "program": "VASP 6.6.1", "in_general": "The crystal is relaxed with density functional theory in VASP, a plane-wave PAW code, using rev-vdW-DF2, a nonlocal van der Waals functional, with spin. DFT starts from a learned potential's guess (PET-MAD or PET-OMat) where that lies near the starting structure, and from the starting structure too where the guess goes far. A few collinear magnetic orders are tried wherever a moment survives, and the relaxation keeps the starting symmetry unless such an order lowers it. All this is at 0 K, for perfectly ordered crystals, without zero-point energy, spin–orbit coupling or a Hubbard U. VASP gives the energies, forces and stresses, and our own optimiser moves the atoms and the cell, with the stress corrected for the finite cutoff."}, "structure": {"cell": {"a": 15.173, "b": 26.469, "c": 4.744}, "sites": [["Ca", "4c", 0.0067, 0.099, -0.001], ["Ca", "4c", 0.1155, 0.7957, 0.0127], ["Ca", "4c", 0.1384, 0.6465, 1], ["Ca", "4c", 0.1469, 0.2234, 0.0137], ["Ca", "4c", 0.2444, 0.9243, 0.0318], ["Ge", "4c", 0.0086, 0.7154, 0.5134], ["Ge", "4c", 0.0412, 0.4226, 0.5208], ["Ge", "4c", 0.081, 0.3465, 0.0211], ["Ge", "4c", 0.1071, 0.9942, 0.5126], ["Ge", "4c", 0.1467, 0.5253, 0.5171], ["Ge", "4c", 0.189, 0.1296, 0.5202], ["Ge", "4c", 0.2154, 0.0494, 0.0196], ["Ge", "4c", 0.2151, 0.3231, 0.5257], ["B", "4c", 0.02, 0.1782, 0.4806], ["B", "4c", 0.1231, 0.8811, 0.4899], ["B", "4c", 0.2002, 0.723, 0.5529], ["O", "2a", 0, 0, 0.6843], ["O", "4c", 0.0009, 0.3822, 0.7902], ["O", "4c", 0.0056, 0.2284, 0.3218], ["O", "4c", 0.0179, 0.6674, 0.2562], ["O", "4c", 0.0252, 0.1813, 0.7738], ["O", "4c", 0.0491, 0.8542, 0.3598], ["O", "4c", 0.0565, 0.5557, 0.3475], ["O", "4c", 0.0693, 0.2886, 0.7875], ["O", "4c", 0.1037, 0.1588, 0.3292], ["O", "4c", 0.1062, 0.4702, 0.6917], ["O", "4c", 0.113, 0.4013, 0.2504], ["O", "4c", 0.1105, 0.7185, 0.7011], ["O", "4c", 0.1105, 0.0417, 0.2484], ["O", "4c", 0.1158, 0.9347, 0.3414], ["O", "4c", 0.1286, 0.8821, 0.7829], ["O", "4c", 0.1436, 0.0912, 0.7884], ["O", "4c", 0.1469, 0.301, 0.252], ["O", "4c", 0.1771, 0.3649, 0.7893], ["O", "4c", 0.1855, 0.9932, 0.7899], ["O", "4c", 0.1866, 0.5662, 0.7857], ["O", "4c", 0.2003, 0.7226, 0.2616], ["O", "4c", 0.2027, 0.8573, 0.3383], ["O", "4c", 0.2215, 0.5038, 0.2524], ["O", "4c", 0.2384, 0.77, 0.7019], ["O", "4c", 0.244, 0.6035, 0.2523], ["O", "4c", 0.2479, 0.1786, 0.699]], "relaxed_in": "rev-vdW-DF2", "starting_structure": "a measured one from the Crystallography Open Database", "before_relaxation": {"space_group": "Pba2", "cell": {"a": 15.119, "b": 26.338, "c": 4.714}, "sites": [["Ca", "4c", 0.0071, 0.0986, 0], ["Ca", "4c", 0.1161, 0.7956, 0.0095], ["Ca", "4c", 0.138, 0.6457, 0.9988], ["Ca", "4c", 0.1468, 0.2235, 0.0119], ["Ca", "4c", 0.2459, 0.9247, 0.0261], ["Ge", "4c", 0.0088, 0.7155, 0.5107], ["Ge", "4c", 0.0412, 0.4223, 0.517], ["Ge", "4c", 0.0807, 0.3461, 0.018], ["Ge", "4c", 0.1074, 0.9942, 0.511], ["Ge", "4c", 0.147, 0.5252, 0.5138], ["Ge", "4c", 0.1885, 0.1293, 0.5162], ["Ge", "4c", 0.2154, 0.0493, 0.0168], ["Ge", "4c", 0.2147, 0.3232, 0.5212], ["B", "4c", 0.0198, 0.1785, 0.4807], ["B", "4c", 0.1249, 0.8808, 0.4898], ["B", "4c", 0.2007, 0.7227, 0.5388], ["O", "2a", 0, 0, 0.6728], ["O", "4c", 0.0018, 0.3822, 0.7872], ["O", "4c", 0.0064, 0.2285, 0.3211], ["O", "4c", 0.0176, 0.6677, 0.2529], ["O", "4c", 0.0253, 0.1812, 0.7718], ["O", "4c", 0.0499, 0.854, 0.3587], ["O", "4c", 0.057, 0.5561, 0.3537], ["O", "4c", 0.0675, 0.2891, 0.7823], ["O", "4c", 0.1031, 0.158, 0.3273], ["O", "4c", 0.1071, 0.47, 0.6805], ["O", "4c", 0.1112, 0.4007, 0.2461], ["O", "4c", 0.1114, 0.7183, 0.6914], ["O", "4c", 0.1118, 0.0413, 0.2458], ["O", "4c", 0.1161, 0.9351, 0.3399], ["O", "4c", 0.1291, 0.8822, 0.7827], ["O", "4c", 0.1448, 0.0909, 0.7845], ["O", "4c", 0.1466, 0.3016, 0.2507], ["O", "4c", 0.1763, 0.3639, 0.7859], ["O", "4c", 0.1844, 0.9942, 0.7861], ["O", "4c", 0.1877, 0.5651, 0.7825], ["O", "4c", 0.2009, 0.7224, 0.2555], ["O", "4c", 0.2032, 0.8576, 0.3379], ["O", "4c", 0.2208, 0.5046, 0.2487], ["O", "4c", 0.2399, 0.7699, 0.6934], ["O", "4c", 0.2451, 0.6028, 0.2493], ["O", "4c", 0.2478, 0.1779, 0.6922]]}}, "values": {"volume_Å3_per_atom": 11.48, "density_g_per_cm3": 4.26, "formation_energy_eV_per_atom": -2.366, "band_gap_eV": 2.96, "least_direct_gap_eV": 3.02, "magnetic_order": "none"}, "measured": ["The calculation began from the structure of COD 4326211 (Inorganic Chemistry, 2011, doi:10.1021/ic2008254)."], "notes_on_the_results": {"notes": ["Relaxed Ca₁₀Ge₁₆B₆O₅₁: space group Pba2, 166 atoms in the primitive cell, 11.48 Å³ per atom, 4.26 g/cm³", "Neighbours: Ca1 has 8 O (7 at 2.28 to 2.67 and 1 at 3.02 Å) [1 more O at 3.38 Å]. Ca2 has 8 O at 2.44 to 2.61 Å. Ca3 has 7 O at 2.26 to 2.55 Å [1 more O at 3.17 Å]. Ca4 has 8 O at 2.35 to 2.60 Å. Ca5 has 8 O (7 at 2.28 to 2.48 and 1 at 3.04 Å). Ge1, Ge2, Ge4, Ge5, Ge6 and Ge8 have 4 O at 1.76 to 1.82 Å [GeO₄ tetrahedron, angles 102 to 123°]. Ge3 and Ge7 have 6 O at 1.88 to 1.94 Å [GeO₆ octahedron, angles 83 to 97°]. B1, B2 and B3 have 4 O at 1.38 to 1.59 Å. O1 has 2 Ge at 1.82 Å (127° apart) and 2 Ca at 3.02 Å. O2, O4, O8, O11, O13, O16, O17, O18, O19, O20, O23 and O25 have 2 Ge at 1.76 to 1.94 Å (119 to 125° apart) and 1 Ca at 2.26 to 2.49 Å. O3, O12, O14, O22, O24 and O26 have 1 B at 1.54 to 1.59 Å, 1 Ge at 1.76 to 1.79 Å (B–O–Ge 120 to 126°) and 2 Ca at 2.38 to 2.62 Å. O5, O15 and O21 have 1 B at 1.38 to 1.40 Å and 3 Ca at 2.35 to 2.61 Å. O6 has 2 B at 1.46 and 1.47 Å (132° apart) and 2 Ca at 2.28 and 2.47 Å. O7 has 2 Ge at 1.78 and 1.79 Å (125° apart). O9 has 1 B at 1.55 Å, 1 Ge at 1.76 Å (B–O–Ge 121°) and 2 Ca at 2.37 and 2.67 Å. O10 has 2 Ge at 1.79 Å (124° apart) and 1 Ca at 3.04 Å. The shortest Ca–B distance is 3.07 Å, Ge–Ge 3.15 Å, Ca–Ge 3.33 Å and Ca–Ca 3.35 Å.", "Formation energy: −2.366 eV per atom, from fcc Ca (space group Fm-3m), Ge (space group Fd-3m), α-rhombohedral B (space group R-3m) and O₂ molecules.", "Magnetism: no moments survive from a start with parallel spins.", "Band gap (rev-vdW-DF2): 2.96 eV, indirect, from the zone-boundary point k = (0, 0, 0.5) to Γ. The least direct gap is 3.02 eV, at Γ. Here k is in the reciprocal axes of the conventional cell."]}, "run_times": {"this_calculation": ["The learned potential PET-MAD, first guess at the structure, which DFT may not use (166 atoms): 63 s on 4 vCPUs (Intel Xeon).", "VASP, rev-vdW-DF2 single point, 2 runs (166 atoms): 98 min (4 k-points, spin-polarised, light settings) and 3.0 h (12 k-points) on 32 vCPUs.", "The learned potential PET-OMat, finite-difference Hessian to precondition DFT's relaxation (166 atoms): 1.9 min on 4 vCPUs (AMD EPYC).", "VASP, rev-vdW-DF2 relaxation (166 atoms, 4 k-points, 7 steps): 9.4 h on 32 vCPUs (AMD EPYC).", "VASP, rev-vdW-DF2 single point with band energies (166 atoms, 8 k-points, bands at 50 k-points): 8.3 h on 32 vCPUs (AMD EPYC).", "Together these used 714 vCPU-hours."]}}